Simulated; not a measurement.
{"formula": "CaLaAgGa", "space_group": "F-43m", "property": "orbital make-up of the electronic states", "method": {"name": "r²SCAN, with Löwdin's projections of the states", "program": "our DFT code", "known_error": "In our tests on 61 crystals, our DFT code and VASP agreed within 0.05 eV on a centre and 1 point on a share nine times in ten, but another choice of orbitals often changes a share by 10 to 60% of itself, and typically moves a centre by 0.1 eV, or by 0.3 for an early metal's d and 0.7 for a metal's p."}, "notes": ["Our DFT code projects the states on free atoms' orbitals, made orthogonal by Löwdin's method, and our own script averages over energy, so counts and shares are approximate.", "A shell's centre is the mean energy of the middle 80% of its filled states, over all its element's atoms, and its marks are the means around their 10% and 90% points. Its count includes its share of the bonds, so a formally empty shell has one too.", "Energies are from the Fermi level, and states are counted down to −12 eV, or −17 for La 5d, Ga 4s and Ga 4p. A shell may have gaps between its marks, so its centre is a mean and needn't be a level. Weight in a distant band can pull a mark far out, and the centre too.", "Densities of states are of both spins, and are converged to about 5%, except beside narrow peaks and in dips. Those at the Fermi level are averaged over about 0.1 eV, so beside a steep edge they take in its tail.", "The rest of the states lies in shells that aren't named, such as most elements' outer s, or in no orbital, as between the atoms. Most metals' empty p shells aren't projected on, so their neighbours' counts and shares take in part of that weight.", "The empty d shell of Ca is projected on for the shares, and not for the counts.", "The d shells of Ca and La are wide enough to take in part of the neighbours' states, so their weight in the filled states and at the Fermi level can be too high.", "The f shell of La is empty in the free atom, so its count is mixed in from other states, and its weight in the filled states and at the Fermi level depends much on the projection."], "values": {"filled_shells": {"La 5d": {"electrons_per_atom": 2.4, "centre_eV": -1.76, "lower_mark_eV": -5.3, "upper_mark_eV": -0.3}, "La 4f": {"electrons_per_atom": 0.1, "centre_eV": -1.2, "lower_mark_eV": -4.8, "upper_mark_eV": -0.1}, "Ag 4d": {"electrons_per_atom": 9.8, "centre_eV": -4.86, "lower_mark_eV": -5.0, "upper_mark_eV": -4.6}, "Ga 4s": {"electrons_per_atom": 1.4, "centre_eV": -5.78, "lower_mark_eV": -6.3, "upper_mark_eV": -3.6}, "Ga 4p": {"electrons_per_atom": 2.7, "centre_eV": -1.15, "lower_mark_eV": -3.2, "upper_mark_eV": -0.2}}, "states_at_the_fermi_level_per_eV_per_atom": 0.7, "mean_states_per_eV_per_atom_in_ranges_from_the_fermi_level": {"−1.5 to 0 eV": 0.72, "−0.3 to 0 eV": 0.67, "0 to 0.3 eV": 0.5, "0 to 1.5 eV": 0.59}, "shares_at_the_fermi_level_percent": {"Ga 4p": 39, "La 5d": 27, "Ca 3d": 14, "La 4f": 5, "Ag 4d": 3, "Ga 4s": 1, "the rest": 11}, "states_at_the_fermi_level_per_eV_per_atom_of_its_element": {"Ca 3d": 0.4, "La 5d": 0.77, "La 4f": 0.13, "Ag 4d": 0.076, "Ga 4s": 0.027, "Ga 4p": 1.1}}, "structure": {"cell": {"a": 7.475}, "sites": [["Ca", "4a", 0, 0, 0], ["La", "4b", 0.5, 0.5, 0.5], ["Ag", "4c", 0.25, 0.25, 0.25], ["Ga", "4d", 0.75, 0.75, 0.75]], "relaxed_in": "r²SCAN", "starting_structure": "a calculated one from the Alexandria database"}, "ground_state": {"method": "r²SCAN", "program": "our DFT code", "energy_above_hull_meV_per_atom": 35, "magnetic_order": "none"}, "notes_on_the_results": {"notes": ["Within 1.5 eV of the Fermi level the density of states, per eV and atom and averaged over about 0.1 eV, is highest (0.97) at +1.00 eV. Within 1.5 eV of the Fermi level it is lowest (0.26) at +0.40 eV."]}, "run_times": {"this_property": ["Our DFT code, r²SCAN single point with density of states, 2 runs (4 atoms, 8×8×8 k-mesh, 15×15×15 k-mesh for the density of states): 21 to 24 s each on 4 vCPUs (AMD EPYC).", "Of these, the runs added for the analysis of the shells (methods run: r²SCAN) used 96 vCPU-seconds.", "Of these, the runs added for the analysis of the Fermi level (methods run: r²SCAN) used 84 vCPU-seconds.", "A calculation may also rest on runs that weren't added for it."]}}